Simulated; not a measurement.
{"film": "amorphous In–Ga–Sn oxide (In:Ga:Sn = 4:1:1)", "defect": "a proton", "series": "Protons in whole cells of amorphous oxides, from film to film", "method": "Plane-wave PAW DFT in our DFT code, at the one k-point (¼, ¼, ¼) and at the film's own fixed lattice. r²SCAN found the structures, with the middle of a smooth cutoff at 330 eV in the searches and then at 540 eV. HSE06, DD-PBE0 and HISS are single points at those structures, at 510 eV. DD-PBE0 has 1/ε∞ = 0.254 of exact exchange, by the film's calculated ε∞, and HISS is a double range-separated hybrid. An even number of electrons was relaxed without spin, and then tested for a lower magnetic state in r²SCAN, but not in the hybrids. \"HSE06, relaxed\" has each structure converged again in HSE06. The search alone was at the k-point (½, ½, ½). A site is named by the metals about its O in the perfect film. The proton was relaxed from three starts on every O, and from more on the lower ones, with no anneal of the film. The hydride was relaxed in holes throughout the cell, and again about the lowest. A minimum or a hop wasn't kept if its atoms that move over 0.5 Å are 20 or more, and form a chain across the cell, and so join their own images. A glass can relax for good when it's disturbed. So at low or limiting minima the defect was undone and the film relaxed, and any gain of over 0.05 eV was added back there, and at each minimum that is nearer to that film than to the first. That test can miss a gain, so a low site may still owe some of its depth to one. It can also find a gain that a form hadn't taken, which puts that form too high. At −1, H was also searched throughout the cell as a hydroxyl beside two electrons that metals trap, mostly by drawing two metals together as the O between them made way, or by making room for a lone pair on any Sn, Sb or Ge. That search was at (¼, ¼, ¼), and passed over any form whose undoing left the glass itself lower. Each such form has its own correction for images. It had no hops, so how fast it arises is unknown. Hops between those minima were then tried in rounds, the likeliest to carry the flow first, by nudged elastic bands or from guessed saddles, and each saddle was converged and relaxed down both sides. It gets the lesser of their gains, and lies no lower than either. A converged elastic band also joins its own ends, at its top, and a low one that failed to was run longer, with twice the images. A band can step over a narrow saddle or a gain, or pass through a minimum or a hop that spans the cell, and so may join its ends too low. The search paired only minima whose O lie within 3.5 Å in the perfect film, and tried at most two hops between two O. But the film can shift two O together, so a last stage also allowed pairs whose O lie further apart, and any hop that was guessed to be low. It tried those that were likely to lower the way across, in up to six rounds. The long-range barrier is the top of the lowest way that was found from a site to its own periodic image, over the cell's lowest site, without the zero-point energy. The diffusivity D is that of one defect in equilibrium on the whole periodic network, as the mean of three axes. The search aims at the lowest way in any direction, so D is often that of one channel, which repeats from cell to cell. Rates are from harmonic transition-state theory with quantum modes and no thermal expansion, times Skodje and Truhlar's tunnelling factor for a parabolic barrier. A prefactor is one saddle's rate divided by exp(−barrier/kT), so it includes the zero-point energy, which the barrier leaves out. Every method's rate has r²SCAN's prefactor, in which any other mode within 15 cm⁻¹ of zero counts as 15. The modes are the whole cell's, at the search's settings. A site's share of the time includes its vibrations' free energy, and a rate from the lowest site counts only for that site's share. Only the sites and saddles that matter most were converged at 540 eV, and have their own hybrids and modes. The rest keep the search's energies, moved as those moved on average, though a hybrid can reorder them by a few tenths of an eV. A step's free energy is never taken as lower than that of either end. Where unconverged minima more than halved D in that way, the weightiest were converged too. A missed hop would make D too low, and a missed deeper site too high. A real film also has rarer and deeper sites than one cell, and other defects that trap, so fewer defects should move more slowly there. A formation energy has the Fermi level at the same method's conduction edge, with the atoms at rest, counts O from ½O₂ and H from ½H₂, and has Kumagai and Oba's correction for a charge's images, as the mean over the cell's converged structures at that charge. The level is the Fermi level at which the lowest forms that were found at the two charges tie, wherever they lie in the cell. It's counted from that edge, so one in the gap is negative. D at the edge is for the Fermi level at the conduction edge, if the proton freely becomes the cell's lowest hydride or, where that was searched, its lowest hydroxyl beside two trapped electrons, which are assumed not to move. It counts H's own three modes in each. A hydride can in fact hop, which may raise it by several decades where the (+1/−1) level is in the gap, while a lower form at −1 would lower it. A metal counts as bonded to O and to H within 2.65 and 2.45 Å for In, 2.35 and 2.2 Å for Ga and 2.6 and 2.35 Å for Sn. A bond to O is broken or made if it passes that by 0.15 Å on both sides.", "film's_making": "The film is modelled by 6 cubic and periodic cells of 155 atoms, with no surface and no hydrogen of their own. They're fully oxidised (In at +3, Ga at +3, Sn at +4), so no cation dopes them, and they have no carriers. A learned potential cooled each from a melt, at 30 K/ps from 1,900 to 700 K, at no pressure. Its cations began mixed at random, and cells so small can't show whether they would separate. r²SCAN relaxed the cells to zero pressure, though a cube keeps a shear stress, mostly of 1 to 2 GPa, and aged them: it put a vacancy (neutral, and +2) or a proton at each O, or a hydride beside each metal atom, relaxed, undid that and relaxed again, and kept forms that were over 0.04 eV lower with no O–O or metal–metal bond. A wider search can still find lower ones. A sputtered or ALD film isn't made so, and its structure may differ.", "known_errors": "The following tests are of the same methods in amorphous In–Ga–Zn oxides, and not in this film. In six cells of different compositions, r²SCAN's search went on with more starts at every O and about 70% more hops, but within its limits on which minima it pairs. That moved the barrier by at most 0.04 eV (3%), and D at 300 °C by at most 0.4 of a decade. An anneal by a learned potential, of 32 ps at up to 900 K, then led to a deeper site in two, by 0.12 and 0.18 eV (9 and 15% of the barrier, and about a decade in D), or in all six, by up to 0.5, if changes that span the cell count. In 14 cells the lowest site and the two weightiest saddles were converged again in a cell eight times as large, in r²SCAN at the lower cutoff and with no new search. The heights of 27 saddles moved by 0.12 eV (root mean square; 9% of the mean barrier), and by up to 0.3, while 1 didn't converge. None of those cells was of lowered density. Some of a site's depth in a hybrid may be a gain of the film's that r²SCAN lacks. The remaining tests were of single hops in such films. At the full cutoff and with opposite finite differences, 12 hops' r²SCAN prefactors moved by 0.08 of a decade (root mean square; 20%), but the harmonic approximation itself wasn't tested. At the same structures, 31 r²SCAN barriers differed in VASP by 0.05 eV (root mean square; 6%). Against the RPA at the same structures, 36 barriers of defects with H were on average 12% lower in r²SCAN, and 7 to 8% in HSE06 and DD-PBE0, while HISS's scattered by 12%. For 24 of bare vacancies, the root mean square difference was 5% in HSE06 and DD-PBE0, 10% in r²SCAN and 14% in HISS.", "lab_check": "Nothing that this method gives for defects in this film has been checked against measurements. Against six measured amorphous oxides with Sn or Mg, HSE06's gaps were on average 31% too narrow, and HISS's and DD-PBE0's 12 and 15% off (root mean squares). What follows is of the same method in oxides of In, Ga and Zn alone. For H⁺ in crystalline In₂O₃, HSE06's diffusivity at 450 °C was 6 times the measured one, within our bar of 30 times, but its activation energy was 44% (0.21 eV) too high, which misses our bar of 25%. In amorphous InGaZnO₄, HSE06's diffusivity (a geometric mean of eight cells) was off from four measured ones by a factor of 12 (from the logarithms' root mean square), within the bar of 30, being about 12 times too low at 100 °C and 19 times too high at 400. Its activation energy was 54% (0.44 eV) over the slope through those four, which misses the bar of 25%, and the other methods' were 46 to 68% over. The search was widened after the first comparison, in which HSE06 had a factor of 14 and 61%. The four are from one study, by way of a later paper's figure, of films rich in H whose ratio we took to be 1:1:1, and don't lie on one line: deuterium's slope up to 200 °C is 0.89 eV, and H's from 300 °C is 1.29. In crystalline ZnO, where we set no bar as measured slopes disagree, HSE06's diffusivity at 300 °C was about 85 times two measured ones, which traps may lower. Models of films' anneals and transistors' drift that were built on like calculations have missed their tests against measurements.", "cell": {"name": "cell 5", "atoms": "In40 Ga10 Sn10 O95", "side_Å": 12.66, "film's_density_g/cm³": 6.61, "defects_per_cm³": "5e+20"}, "search": "426 relaxations and 450 tried hops gave 323 minima and 352 saddles that were kept. Of those, 1 sites and 13 tops were converged at 540 eV and kept, which in r²SCAN at 300 °C have 99% of the defect's time and 53% of the resistance. The main ones are given.", "lowest_sites": [{"site": "O 140 (In2Ga)", "hydrogen": [{"nearest_O_Å": 0.974, "next_O_Å": 1.98, "between_those_O_Å": 2.77, "nearest_O's_metals": "Ga at 1.88 Å (4 O), In at 2.15 Å (6 O)", "Bader_charge_e": 0.62}], "film's_change": {"furthest_move": "O by 0.43 Å", "bonds_broken": "1 In–O"}, "share_of_the_defect's_time_in_r²SCAN": {"100 °C": "100%", "400 °C": "98%"}}], "lowest_way_across_in_r²SCAN": {"steps": 16, "sites": "O 77 (In3), O 118 (In3), O 73 (In2Ga2), O 72 (In3), O 105 (InSn2), O 119 (In2Ga), O 140 (In2Ga), O 98 (In4), O 77 (In3)"}, "limiting_steps": [{"step": "the proton moves to another O", "top": "a saddle", "sites": ["In2Ga", "In4"], "H_moves_Å": 1.77, "film's_change": {"furthest_move": "O by 0.69 Å", "move_over_0.5_Å": "1 O", "bonds_broken": "1 In–O"}, "hydrogen": [{"nearest_O_Å": 1.227, "next_O_Å": 1.27, "between_those_O_Å": 2.42, "nearest_O's_metals": "In at 2.15 Å (5 O), In at 2.21 Å (6 O), In at 2.22 Å (6 O)", "Bader_charge_e": 0.6}], "atoms_within_3.5_Å_of_the_moving_H_xyz": "H 0.00 0.00 0.00; O -0.47 1.07 0.38; O -0.14 -1.13 -0.57; In -2.12 -0.39 0.20; O 2.11 0.88 -0.62; In 0.46 2.08 -1.28; Ga -0.14 -2.65 0.64; O 0.81 -1.66 2.06; In -0.11 -1.18 -2.78; O -0.35 1.01 -2.91; O -1.84 -2.17 1.36; Ga 2.40 1.93 0.98; O -2.80 1.15 -1.20; In -1.16 2.08 2.23; O -2.47 0.31 2.23; Ga 2.56 -1.08 1.90", "imaginary_wavenumber_cm⁻¹": 1264, "over_the_lowest_site_eV": {"r²SCAN": 1.57, "HSE06": 1.55, "DD-PBE0": 1.56, "HISS": 1.64, "HSE06, relaxed": 1.56}, "prefactor_from_r²SCAN's_lowest_site_THz": {"100 °C": 840.0, "200 °C": 240.0, "300 °C": 120.0, "400 °C": 78.0}, "share_of_the_network's_resistance_in_r²SCAN": {"100 °C": "30%", "400 °C": "12%"}}, {"step": "the proton moves to another O", "top": "a saddle", "sites": ["In2Sn", "In3Ga"], "H_moves_Å": 1.6, "film's_change": {"furthest_move": "In by 0.30 Å", "bonds_made": "1 In–O"}, "hydrogen": [{"nearest_O_Å": 1.224, "next_O_Å": 1.32, "between_those_O_Å": 2.53, "nearest_O's_metals": "Ga at 1.93 Å (5 O), In at 2.31 Å (6 O), In at 2.32 Å (5 O)", "Bader_charge_e": 0.6}], "atoms_within_3.5_Å_of_the_moving_H_xyz": "H 0.00 0.00 0.00; O -0.49 -1.12 -0.04; O 0.29 1.29 -0.10; O 1.92 -0.57 1.09; In -1.88 1.38 0.25; Ga 1.17 -2.08 0.18; O -1.57 0.39 -2.03; In -0.64 -1.48 -2.32; O 1.33 -0.29 -2.55; In 0.24 1.61 -2.45; O -1.70 1.05 2.38; Sn 1.79 2.41 1.02; In -2.49 -1.86 0.87; Ga 1.66 -0.73 2.84; O 0.80 -2.90 -1.71; O -3.45 -0.01 0.42; O -0.01 -1.38 3.21", "imaginary_wavenumber_cm⁻¹": 1257, "over_the_lowest_site_eV": {"r²SCAN": 1.61, "HSE06": 1.71, "DD-PBE0": 1.71, "HISS": 1.88, "HSE06, relaxed": 1.71}, "prefactor_from_r²SCAN's_lowest_site_THz": {"100 °C": 8400.0, "200 °C": 2500.0, "300 °C": 1300.0, "400 °C": 790.0}, "share_of_the_network's_resistance_in_r²SCAN": {"100 °C": "12%", "400 °C": "5%"}}, {"step": "the proton turns on its O", "top": "a saddle", "sites": ["In2Ga2"], "H_moves_Å": 2.46, "film's_change": {"furthest_move": "O by 0.52 Å", "move_over_0.5_Å": "1 O"}, "hydrogen": [{"nearest_O_Å": 0.962, "next_O_Å": 2.11, "between_those_O_Å": 2.88, "nearest_O's_metals": "Ga at 1.88 Å (5 O), In at 2.22 Å (5 O)", "Bader_charge_e": 0.56}], "atoms_within_3.5_Å_of_the_moving_H_xyz": "H 0.00 0.00 0.00; O 0.25 -0.40 -0.84; O -1.08 -0.60 1.71; Ga -1.31 1.17 1.39; Ga 1.24 -1.88 -0.26; O -1.33 2.12 -0.37; In -1.42 -1.48 -1.85; O 1.66 2.17 -0.44; O 2.58 -0.79 0.74; O 0.01 2.29 1.87; O 0.90 -2.61 1.49; In 2.61 1.42 1.20; O 0.06 -2.96 -1.42; O -2.91 -1.53 -0.39; In -0.79 1.97 -2.56; O -1.28 0.12 -3.15", "imaginary_wavenumber_cm⁻¹": 385, "over_the_lowest_site_eV": {"r²SCAN": 1.49, "HSE06": 1.5, "DD-PBE0": 1.51, "HISS": 1.58, "HSE06, relaxed": 1.51}, "prefactor_from_r²SCAN's_lowest_site_THz": {"100 °C": 7.6, "200 °C": 7.8, "300 °C": 8.1, "400 °C": 8.3}, "share_of_the_network's_resistance_in_r²SCAN": {"100 °C": "5%", "400 °C": "11%"}}, {"step": "the proton moves to another O, with its O–H bond whole at the top", "top": "a saddle", "sites": ["In3", "In3"], "H_moves_Å": 2.98, "film's_change": {"furthest_move": "O by 0.47 Å", "bonds_broken": "1 In–O"}, "hydrogen": [{"nearest_O_Å": 0.961, "next_O_Å": 2.39, "between_those_O_Å": 3.06, "nearest_O's_metals": "In at 2.10 Å (5 O), In at 2.12 Å (4 O)", "Bader_charge_e": 0.55}], "atoms_within_3.5_Å_of_the_moving_H_xyz": "H 0.00 0.00 0.00; O 0.14 0.80 -0.52; O -0.63 -0.09 2.31; In 2.23 0.94 -0.30; In -1.94 -1.03 1.06; O 2.21 -0.24 1.46; In -0.39 0.86 -2.57; O 0.90 -1.64 -2.04; O -1.81 2.11 1.28; O -1.71 -2.60 -0.24; Sn 1.03 -0.93 3.00; O 1.17 2.86 1.35; O -2.11 -0.18 -2.64; O 0.78 -2.70 1.95; In -0.56 3.38 0.17", "imaginary_wavenumber_cm⁻¹": 382, "over_the_lowest_site_eV": {"r²SCAN": 1.51, "HSE06": 1.43, "DD-PBE0": 1.43, "HISS": 1.37, "HSE06, relaxed": 1.44}, "prefactor_from_r²SCAN's_lowest_site_THz": {"100 °C": 2.4, "200 °C": 2.5, "300 °C": 2.7, "400 °C": 2.7}, "share_of_the_network's_resistance_in_r²SCAN": {"100 °C": "2%", "400 °C": "5%"}, "sets_the_barrier_in": ["HSE06", "DD-PBE0", "HSE06, relaxed"]}, {"step": "the proton turns on its O", "top": "a saddle", "sites": ["In3"], "H_moves_Å": 2.45, "film's_change": {"furthest_move": "O by 0.49 Å"}, "hydrogen": [{"nearest_O_Å": 0.963, "next_O_Å": 2.66, "between_those_O_Å": 3.5, "nearest_O's_metals": "In at 2.13 Å (5 O), In at 2.21 Å (6 O)", "Bader_charge_e": 0.51}], "atoms_within_3.5_Å_of_the_moving_H_xyz": "H 0.00 0.00 0.00; O 0.50 -0.39 -0.72; In -2.20 -0.19 0.61; In 2.27 0.68 -0.24; O -1.09 -0.38 2.39; In -0.37 -2.19 -1.67; O -2.39 0.78 -1.21; O 2.28 0.16 1.76; O -1.92 -2.17 -0.16; O -1.76 1.93 1.32; O 1.45 2.58 0.19; In 0.84 -1.00 2.83; O 0.59 -2.77 1.75", "imaginary_wavenumber_cm⁻¹": 516, "over_the_lowest_site_eV": {"r²SCAN": 1.47, "HSE06": 1.42, "DD-PBE0": 1.42, "HISS": 1.42, "HSE06, relaxed": 1.42}, "prefactor_from_r²SCAN's_lowest_site_THz": {"100 °C": 11.0, "200 °C": 11.0, "300 °C": 12.0, "400 °C": 12.0}, "share_of_the_network's_resistance_in_r²SCAN": {"100 °C": "0%", "400 °C": "1%"}, "sets_the_barrier_in": ["r²SCAN"]}, {"step": "the proton moves to another O", "top": "a saddle", "sites": ["In3", "In3"], "H_moves_Å": 2.31, "film's_change": {"furthest_move": "O by 0.47 Å", "bonds_broken": "1 In–O"}, "hydrogen": [{"nearest_O_Å": 1.209, "next_O_Å": 1.28, "between_those_O_Å": 2.48, "nearest_O's_metals": "In at 2.11 Å (4 O), In at 2.17 Å (6 O), In at 2.63 Å (6 O)", "Bader_charge_e": 0.59}], "atoms_within_3.5_Å_of_the_moving_H_xyz": "H 0.00 0.00 0.00; O -0.97 0.69 -0.20; O 1.15 -0.55 0.11; In 0.50 2.20 -0.09; In -1.93 -0.73 -1.54; In 0.43 -2.43 0.86; O 0.76 1.69 1.91; O -0.71 -2.40 -0.95; O -0.87 -1.42 2.13; In 2.12 -0.31 -1.72; O 0.07 -0.73 -2.70; In -0.66 0.51 2.95; O 1.99 1.87 -1.52", "imaginary_wavenumber_cm⁻¹": 1053, "over_the_lowest_site_eV": {"r²SCAN": 1.38, "HSE06": 1.37, "DD-PBE0": 1.38, "HISS": 1.42, "HSE06, relaxed": 1.36}, "prefactor_from_r²SCAN's_lowest_site_THz": {"100 °C": 480.0, "200 °C": 180.0, "300 °C": 100.0, "400 °C": 68.0}, "share_of_the_network's_resistance_in_r²SCAN": {"100 °C": "0%", "400 °C": "0%"}, "sets_the_barrier_in": ["HISS"]}], "long-range_barrier_eV": {"r²SCAN": 1.47, "HSE06": 1.43, "DD-PBE0": 1.43, "HISS": 1.42, "HSE06, relaxed": 1.44}, "its_range_across_methods": {"eV": 0.04, "percent_of_their_mean": 3}, "that_barrier_plus_the_lowest_site's_formation_energy_eV": {"r²SCAN": -0.3, "HSE06": -0.19, "DD-PBE0": 0.12, "HISS": 0.14, "HSE06, relaxed": -0.16}, "level_(+1/−1)_between_the_lowest_forms,_with_H⁻_alone_at_−1,_from_the_conduction_edge_eV": {"r²SCAN": 1.63, "HSE06": 1.45, "DD-PBE0": 1.13, "HISS": 0.98, "HSE06, relaxed": 1.41}, "that_level_with_the_lower_of_H⁻_and_a_hydroxyl_beside_two_trapped_electrons_eV": {"r²SCAN": 1.27, "HSE06": 1.14, "DD-PBE0": 0.83, "HISS": 0.86, "HSE06, relaxed": 1.1}, "methods_agree_on_that_one's_sign": true, "note_on_it": "In r²SCAN it rests on a shallow trap, whose electrons the band may take in a larger cell.", "diffusivity": {"100 °C": {"log10_of_D_in_cm²/s": {"r²SCAN": -20.3, "HSE06": -20.2, "DD-PBE0": -20.4, "HISS": -20.5, "HSE06, relaxed": -20.3}, "range_in_decades": 0.3, "log10_of_D_at_the_edge": "the same", "proton's_over_deuteron's_in_r²SCAN": 3.4}, "200 °C": {"log10_of_D_in_cm²/s": {"r²SCAN": -16.3, "HSE06": -16.2, "DD-PBE0": -16.3, "HISS": -16.5, "HSE06, relaxed": -16.3}, "range_in_decades": 0.3, "log10_of_D_at_the_edge": "the same", "proton's_over_deuteron's_in_r²SCAN": 2.3}, "300 °C": {"log10_of_D_in_cm²/s": {"r²SCAN": -13.6, "HSE06": -13.6, "DD-PBE0": -13.6, "HISS": -13.8, "HSE06, relaxed": -13.6}, "range_in_decades": 0.3, "log10_of_D_at_the_edge": "the same", "proton's_over_deuteron's_in_r²SCAN": 1.9}, "400 °C": {"log10_of_D_in_cm²/s": {"r²SCAN": -11.7, "HSE06": -11.7, "DD-PBE0": -11.7, "HISS": -12.0, "HSE06, relaxed": -11.7}, "range_in_decades": 0.3, "log10_of_D_at_the_edge": "the same", "proton's_over_deuteron's_in_r²SCAN": 1.7}}, "Arrhenius_fit_of_D": {"activation_energy_eV": {"r²SCAN": 1.42, "HSE06": 1.42, "DD-PBE0": 1.43, "HISS": 1.41, "HSE06, relaxed": 1.42}, "log10_of_D0_in_cm²/s": {"r²SCAN": -1.1, "HSE06": -1.1, "DD-PBE0": -1.1, "HISS": -1.4, "HSE06, relaxed": -1.1}}, "notes": ["The defect was undone at 40 minima of charge +1, and gains of up to 0.44 eV were added back at 18 of all 323."], "run_times": ["rough r²SCAN relaxations of a search, in our DFT code, 46 runs (155 atoms): 37 to 575 s each on 4 vCPUs (AMD EPYC, Intel Xeon).", "rough r²SCAN searches for saddles, from guesses or nudged elastic bands, with their descents, in our DFT code, 441 runs (156 atoms): 111 to 4,346 s each on 4 vCPUs (AMD EPYC, Intel Xeon).", "r²SCAN relaxation and single point, in our DFT code (156 atoms): 185 s on 8 vCPUs (AMD EPYC).", "single points in HSE06, DD-PBE0, HISS, with the search for lower states, in our DFT code, 14 runs (156 atoms): 38 to 60 s each on one H100.", "HSE06 relaxation and single point, in our DFT code (156 atoms): 35 s on one H100.", "the whole cell's rough r²SCAN force constants, by finite differences, in our DFT code, 14 runs (156 atoms): 128 to 206 s each on one H100.", "r²SCAN saddle search and single point, in our DFT code, 13 runs (156 atoms): 182 to 621 s each on 8 vCPUs (AMD EPYC, Intel Xeon).", "HSE06 saddle search and single point, in our DFT code, 13 runs (156 atoms): 28 to 58 s each on one H100.", "the molecule H₂ in each method, in our DFT code (2 atoms): 42 s on one H200."]}